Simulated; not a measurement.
{"formula": "NbSbO4", "space_group": "Pna2_1", "property": "point defect", "of": {"defect": "Pm on Sb's site"}, "method": {"name": "r²SCAN supercell at one k-point, searched from several starting structures in PBEsol, corrected for its size, and set against HSE06's band edges, with the 4f electrons of Pm held in the core, as many as Pm³⁺ has", "program": "VASP 6.6.1, with our DFT code for the band edges and the permittivity, and pydefect 0.10.1 for the correction", "known_error": "This sort of defect wasn't checked systematically, but donors' levels deeper than 0.1 eV were 0.4 eV from measured ones on average, and anion vacancies' 0.6 eV; any level at which the 4f shell of Pm gains or loses an electron is missing, and so is any charge that needs one; formation energies were 0.5 eV off for Schottky and Frenkel pairs, nearly all in halides, and a like calculation of neutral oxygen vacancies was 0.8 eV off."}, "notes": ["Charges from +2 to −2 were calculated, in a supercell of 96 atoms whose images lie 11.1 Å apart. There, at one mean-value k-point, away from Γ, VASP relaxed 16 defect structures with PBEsol, and then, with r²SCAN, the best at each charge that the defect held. A relaxation stops, often at its first step in the second functional, once it is predicted to gain under 4 meV more in the first or 8 meV in the second, and that gain is counted. One that runs out of steps may have up to 50 meV left. The size correction (after Kumagai and Oba) uses a static permittivity of 28 to 127 by axis.", "The 4f electrons of Pm are held in the core, so any band edge, level or trapping that they would bring is left out.", "O₂ is taken as no richer than at 1000 K and 1 bar, and all else is at 0 K.", "An electron that might trap itself beside it wasn't sought. Only the nearest neighbours are listed, so longer bonds may be left out. In such a compound of Nb, HSE06's gap may be too wide as well as too narrow, and the levels' depths err with it. The edges' error also passes into the formation energies of charged states, and of those with a shallow or localised carrier.", "The remaining notes are on the crystal's structure and ground state.", "The gap in r²SCAN is typically 20 to 30% too narrow, by our tests."], "caution": "Some of these results are doubtful; see the notes after them.", "values": {"host_band_gap_eV": 3.73, "stable_charges": [0], "transition_levels": [], "formation_energy_with_fermi_level_at_valence_band_top_eV": {"0": 0.74}, "formation_energy_with_fermi_level_in_mid_gap_eV": 0.74, "growth_for_these_energies": {"favours_the_defect": "most", "chemical_potentials_from_elements_at_0_K_eV": {"Pm": -8.03, "Sb": -1.33}, "in_equilibrium_with": ["solid PmNbO₄ (structure by analogy)"]}}, "structure": {"cell": {"a": 5.567, "b": 4.93, "c": 11.915}, "sites": [["Nb", "4a", 0.1066, 0.014, 0], ["Sb", "4a", 0.0405, 0.4521, 0.253], ["O", "4a", 0.0768, 0.7025, 0.4361], ["O", "4a", 0.138, 0.2188, 0.5373], ["O", "4a", 0.1474, 0.8343, 0.8359], ["O", "4a", 0.1729, 0.1667, 0.1462]], "relaxed_in": "r²SCAN", "starting_structure": "a measured one from the Crystallography Open Database"}, "ground_state": {"method": "r²SCAN", "program": "our DFT code", "energy_above_hull_meV_per_atom": 0, "magnetic_order": "none"}, "notes_on_the_results": {"notes": ["Aligned by the mean electrostatic potential, HSE06's valence-band top lies 0.42 eV below r²SCAN's, and its conduction-band bottom 0.38 eV above r²SCAN's, whose gap is 2.92 eV with the supercell's settings. These values leave out spin–orbit coupling, which narrows the ground state's gap by 0.02 eV. Unless it is said below, a deep level stays put while those edges move, so its depth changes by that edge's shift.", "At a charge of 0, it has 6 O at 2.29 to 2.52 Å, where Sb had 5 O at 2.02 to 2.51 Å, and lies 0.4 Å off the site. At a charge of +1 the defect has the localised hole. 31% of its orbital is on one Sb, with 34% in all on three O nearby. The Sb's 5 bonds to O, of 2.02 to 2.48 Å, shorten by between 0.04 and 0.17 Å.", "The following capture's numbers are only for information, and aren't settled, since the energy of one of its two charges isn't. At a charge of +1 the defect can capture an electron from the conduction-band bottom, which frees 3.23 eV. The atoms then move, by 2.6 amu^½ Å in mass-weighted distance, and give 0.86 eV to phonons, so the emission peaks at 2.37 eV. Of that relaxation, 0.22 eV is the correction for the cell's size, mostly for the ions' polarisation beyond it. The motion and its forces are only those within the cell. By the forces that set off that motion, the phonons' mean energy is 66 meV, and so the Huang–Rhys factor is 13. That makes the band 0.56 eV wide at half its height in the cold, and 0.61 eV at 300 K. The two states' parabolas cross 1.6 eV up, which is the classical barrier to capture without light. Any error in HSE06's gap passes into these energies.", "A hole traps itself beside it by 0.49 eV, and in the perfect crystal by 0.43 eV, so the defect hardly binds it, and the energy and levels at a charge of +1 aren't counted.", "These numbers aren't settled, and are only for information. With the Fermi level at the valence-band top, the formation energy came out at 1.45 eV at a charge of +2 and 0.25 eV at +1. A localised carrier's energy is from an orbital of the distorted cell without it, and moves with its band edge from r²SCAN to HSE06. Counted from the valence-band top, the runs put the level (+1/0) at 0.49 eV."]}, "run_times": {"this_property": ["Our DFT code, r²SCAN single point (24 atoms, 24 k-points): 15 s on 4 vCPUs (AMD EPYC).", "Our DFT code, HSE06 single point (24 atoms, 24 k-points): 84 s on 16 vCPUs (AMD EPYC).", "Our DFT code, HSE06 single point with band energies (24 atoms, 24 k-points, bands at 1 k-point): 95 s on 16 vCPUs (AMD EPYC).", "Our DFT code, r²SCAN single point with band energies (24 atoms, 64 k-points, bands at 4 k-points): 27 s on 4 vCPUs (AMD EPYC).", "Our DFT code, r²SCAN DFPT Γ-point phonons, permittivity and Born charges with their ground state (24 atoms, 24 k-points, further k-points of its own for the field's response): 3.2 min on 16 vCPUs (Intel Xeon).", "Our DFT code, r²SCAN DFPT Γ-point phonons with their ground state (24 atoms, 120 k-points): 7.3 min on 16 vCPUs (Intel Xeon).", "pydefect, finite-size charge corrections, 20 runs: 2 to 9 s each on 4 vCPUs (AMD EPYC), summing to 67 s.", "Its runs, timed or not, include those on the perfect crystal, and any on an element, but not those behind its hull of competing phases."]}}